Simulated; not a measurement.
{"formula": "La2Ti2O7", "space_group": "P2_1", "property": "point defect", "of": {"defect": "Ti vacancy", "site": ["Ti", "2a", 0.0318, 0.5845, 0.6193]}, "method": {"name": "r²SCAN supercell at one k-point, searched from several starting structures in PBEsol, corrected for its size, and set against HSE06's band edges", "program": "VASP 6.6.1, with our DFT code for the band edges and the permittivity, and pydefect 0.10.1 for the correction", "known_error": "This sort of defect wasn't checked systematically, but donors' levels deeper than 0.1 eV were 0.4 eV from measured ones on average, and anion vacancies' 0.6 eV; formation energies were 0.5 eV off for Schottky and Frenkel pairs, nearly all in halides, and a like calculation of neutral oxygen vacancies was 0.8 eV off."}, "notes": ["Only the nearest neighbours are listed, so longer bonds may be left out. An element's sites are numbered in the order in which the structure lists them.", "The remaining notes are on the crystal's structure and ground state.", "In a wide-gap oxide of Ti, V, Nb, Ta, Mo or W, the gap in r²SCAN is typically 0 to 15% below the measured edge of absorption, by our tests."], "caution": "Some of these results are doubtful; see the notes after them.", "values": {"stable_charges": null, "transition_levels": null, "formation_energy_with_fermi_level_at_valence_band_top_eV": null, "formation_energy_with_fermi_level_in_mid_gap_eV": null}, "structure": {"cell": {"a": 7.784, "b": 5.564, "c": 13.078, "beta": 98.57}, "sites": [["La", "2a", 0.1474, 0, 0.0819], ["La", "2a", 0.2267, 0.5906, 0.4026], ["La", "2a", 0.2792, 0.0963, 0.6148], ["La", "2a", 0.3505, 0.5429, 0.8894], ["Ti", "2a", 0.0318, 0.5845, 0.6193], ["Ti", "2a", 0.0775, 0.0533, 0.8225], ["Ti", "2a", 0.4168, 0.5491, 0.1741], ["Ti", "2a", 0.4726, 0.0858, 0.379], ["O", "2a", 0.0334, 0.3308, 0.5178], ["O", "2a", 0.0297, 0.8959, 0.686], ["O", "2a", 0.0864, 0.7929, 0.9076], ["O", "2a", 0.1033, 0.3861, 0.7266], ["O", "2a", 0.1216, 0.2734, 0.9303], ["O", "2a", 0.1741, 0.6319, 0.1952], ["O", "2a", 0.2233, 0.0508, 0.3924], ["O", "2a", 0.2733, 0.6612, 0.5932], ["O", "2a", 0.3274, 0.0217, 0.8084], ["O", "2a", 0.3834, 0.2782, 0.1028], ["O", "2a", 0.4033, 0.7633, 0.0611], ["O", "2a", 0.4381, 0.4001, 0.3154], ["O", "2a", 0.476, 0.3302, 0.5197], ["O", "2a", 0.4897, 0.8919, 0.2704]], "relaxed_in": "r²SCAN", "starting_structure": "a measured one from the Crystallography Open Database"}, "ground_state": {"method": "r²SCAN", "program": "our DFT code", "energy_above_hull_meV_per_atom": 0, "magnetic_order": "none"}, "notes_on_the_results": {"notes": ["Charges from +2 to −4 were calculated, in a supercell of 88 atoms whose images lie 9.6 Å apart. There, at one mean-value k-point, away from Γ, VASP relaxed 217 defect structures with PBEsol, and then, with r²SCAN, the best at each charge that the defect held. A relaxation stops, often at its first step in the second functional, once it is predicted to gain under 4 meV more in the first or 8 meV in the second, and that gain is counted. One that runs out of steps may have up to 50 meV left. The size correction (after Kumagai and Oba) uses a static permittivity of 39 to 93 by axis. Each of three sites of Ti had its own search through the charges. The numbers here are for the site Ti1, on which the defect costs least in PBEsol at a charge of −4. Of the four sites that Ti has, only three were calculated.", "The band edges are HSE06's, by our DFT code, 4.5 eV apart. Aligned by the mean electrostatic potential, HSE06's valence-band top lies 0.69 eV below r²SCAN's, and its conduction-band bottom 0.50 eV above r²SCAN's, whose gap is 3.30 eV with the supercell's settings. Unless it is said below, a deep level stays put while those edges move, so its depth changes by that edge's shift.", "The defect's levels aren't settled, since at a charge of +2 a run didn't finish or didn't settle.", "The study goes on without counting those runs of the defect, so none of the numbers below is settled. As the Fermi level rises through the gap, the defect's charge goes from +2 to 0, then −2, then −4. (+2/0) lies 1.21 eV above the valence-band top and 3.27 eV below the conduction-band bottom. It takes more than one electron at once, but there the charge +1 lies 0.08 eV higher, so near that a negative U isn't shown. (0/−2) lies 1.55 eV above the valence-band top and 2.94 eV below the conduction-band bottom. It takes more than one electron at once, but there the charge −1 lies 0.05 eV higher, so near that a negative U isn't shown. (−2/−4) lies 1.66 eV above the valence-band top and 2.82 eV below the conduction-band bottom. It takes more than one electron at once (negative U), and there the charge −3 lies 0.28 eV higher.", "At a charge of −4, its 5 nearest O (at first 1.81 to 2.01 Å away) move about 0.25 Å outwards. At a charge of −2, its 5 nearest O (at first 1.81 to 2.01 Å away) move by 0.1 to 0.8 Å outwards, and two O have formed a bond of 1.50 Å. At a charge of 0, one O atom nearby moves 1.5 Å, and then has 2 O at 1.46 Å. At a charge of +2, one O atom nearby moves 1.5 Å, and then has 2 O at 1.41 to 1.52 Å, while one other O atom moves 1.0 Å towards the site, and 4 atoms have between them formed 3 O–O bonds of 1.41 to 1.52 Å.", "Formation energy, not settled: 2.43 eV with the Fermi level in mid-gap (2.56 eV at the valence-band top and −6.54 eV at the conduction-band bottom), under the conditions of growth that favour the defect most, with a chemical potential, counted from the element at 0 K, of −8.41 eV for Ti, in equilibrium with O₂ gas at 1000 K and 1 bar and solid La₂TiO₅ from the Materials Project. Under the conditions that favour it least, it costs 7.16 eV more. Where the energy is below zero, the defect would form until it had moved the Fermi level.", "At a charge of −2 the defect can capture an electron from the conduction-band bottom, which frees 2.55 eV. Its luminescence isn't settled, since with the atoms held the charge of −3 didn't stay on the defect, so these numbers are only for information. The atoms then move, by 5.5 amu^½ Å in mass-weighted distance, and give 2.47 eV to phonons, so the emission peaks at 0.08 eV. Of that relaxation, 0.08 eV is the correction for the cell's size, mostly for the ions' polarisation beyond it. The motion and its forces are only those within the cell. By the forces that set off that motion, the phonons' mean energy is 11 meV, and so the Huang–Rhys factor is 224. That makes the band 0.39 eV wide at half its height in the cold, and 0.85 eV at 300 K. The two states' parabolas cross 0.00 eV up, which is the classical barrier to capture without light. Any error in HSE06's gap passes into these energies. This capture is at the level (−2/−3), 1.94 eV above the valence-band top and 2.55 eV below the conduction-band bottom. That isn't among the levels above, since the state at a charge of −3 misses being stable by 0.28 eV where it comes nearest. In that state, with one unpaired electron and 87% of the atoms' spin on two O, its 5 nearest O (at first 1.81 to 2.01 Å away) move by 0.2 to 0.4 Å outwards.", "At a charge of +2 at least one starting structure didn't settle, or rearranged the whole cell, and is left out. At a charge of −2 or above, the vacancy's holes can bond the anions around it in many ways. So further starting structures brought those anions together, or moved one towards the empty site. The most promising new structures, if any, were also relaxed in r²SCAN, and count where it finds them clearly lower. A still lower one isn't ruled out.", "The levels on the other sites are only for information, and are from r²SCAN's energies, counted from HSE06's valence-band top. On Ti4 it costs 0.04 eV more in mid-gap, and has (+4/+3) at 0.92 eV; (+3/0) at 1.25 eV; (0/−2) at 1.52 eV; (−2/−4) at 1.75 eV, though that isn't settled. On Ti3 it costs 1.11 eV more in mid-gap, and has (+2/+1) at 1.08 eV; (+1/0) at 1.65 eV; (0/−1) at 1.66 eV; (−1/−2) at 1.95 eV; (−2/−4) at 2.06 eV, though that isn't settled. On Ti4 the levels aren't settled, since at a charge of +2 a run didn't finish or didn't settle. On Ti3 the levels aren't settled, since at a charge of +1 and −1 a run didn't finish or didn't settle. So a lower state on another site may have been missed."]}, "run_times": {"this_property": ["Our DFT code, r²SCAN single point (44 atoms, 18 k-points): 28 s on 4 vCPUs (Intel Xeon 6975P-C).", "Our DFT code, HSE06 single point with band energies (44 atoms, 12 k-points, bands at 7 k-points): 14 min on 16 vCPUs (AMD EPYC).", "Our DFT code, r²SCAN single point with band energies (44 atoms, 36 k-points, bands at 4 k-points): 53 s on 4 vCPUs (AMD EPYC 9R45).", "Our DFT code, r²SCAN DFPT Γ-point phonons, permittivity and Born charges with their ground state (44 atoms, 18 k-points, further k-points of its own for the field's response): 3.8 min on 16 vCPUs (AMD EPYC).", "Our DFT code, r²SCAN DFPT Γ-point phonons with their ground state (44 atoms, 72 k-points): 27 min on 16 vCPUs (AMD EPYC).", "pydefect, finite-size charge corrections, 193 runs: 2 to 10 s each on 4 vCPUs, summing to 8.0 min.", "Its runs, timed or not, include those on the perfect crystal, and any on an element, but not those behind its hull of competing phases."]}}